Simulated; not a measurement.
{"formula": "SbO(AsO4)", "space_group": "P2_12_12_1", "property": "effective masses", "method": {"name": "r²SCAN without spin–orbit coupling or phonons, as the bare bands' conductivity masses, averaged over each edge's carriers at 300 K", "program": "The DFT code and BoltzTraP2 26.3.1", "known_error": "We have no test on bands as narrow as its holes', whose masses depend strongly on the functional, and whose real carriers often hop as small polarons, while in our tests the electrons' masses of 12 semiconductors were 8% off HSE06's."}, "notes": ["A carrier's mass is the harmonic mean over directions.", "The distance to the next band is the least at one k-point, among the states within 0.1 eV of the edge.", "Values are capped at 50 mₑ. A heavier mass is only rough, and the interpolation's noise can make it far too light.", "Coordinates of k are in the reciprocal axes of the conventional cell.", "The remaining notes are on the crystal's structure and ground state.", "The gap in r²SCAN is typically 20 to 30% too narrow, by our tests."], "caution": "The crystal's structure or ground state is in some doubt; see the notes after the results.", "values": {"electron_mass_mₑ": 0.43, "electron_masses_by_direction_mₑ": {"along a": 0.4, "along c": 0.43, "along b": 0.48}, "electron_density_of_states_mass_mₑ": 0.43, "effective_density_of_conduction_states_at_300_K_per_cm3": 7e+18, "conduction_bottom_at": "Γ", "distance_to_the_next_conduction_band_eV": 1.71, "hole_mass_mₑ": 7.5, "hole_masses_by_direction_mₑ": {"along a": 2.7, "along b": 38, "along c": "over 50"}, "hole_density_of_states_mass_mₑ": 13, "effective_density_of_valence_states_at_300_K_per_cm3": 1.2e+21, "valence_top_at": "zone-boundary point k = (0, 0.5, 0.5)", "distance_to_the_next_valence_band_eV": 0.0}, "structure": {"cell": {"a": 4.923, "b": 8.789, "c": 9.215}, "sites": [["Sb", "4a", 0.1171, 0.152, 0.3972], ["As", "4a", 0.1069, 0.5291, 0.7879], ["O", "4a", 0.0503, 0.5011, 0.9675], ["O", "4a", 0.0797, 0.8243, 0.0283], ["O", "4a", 0.1778, 0.6123, 0.2454], ["O", "4a", 0.1869, 0.0201, 0.8061], ["O", "4a", 0.2226, 0.706, 0.7494]], "relaxed_in": "r²SCAN", "starting_structure": "a calculated one from the Materials Project"}, "ground_state": {"method": "r²SCAN", "program": "dft", "energy_above_hull_meV_per_atom": 0, "magnetic_order": "none"}, "notes_on_the_results": {"notes": ["Holes, whose edge lies at the zone-boundary point k = (0, 0.5, 0.5): 2.74 mₑ along a, 38.3 along b and 120 along c, with a harmonic mean of 7.52. Their density-of-states mass, with all bands and valleys, is 12.9 mₑ. Two bands meet at the edge.", "The remaining notes are on the crystal's structure and ground state.", "Only estimates put some other structures of this formula higher, so one may still be lower. They rest partly on a stored DFT result in the DFT code's r²SCAN+rVV10, shifted by a fit to the scale of the DFT code's r²SCAN, and partly on a structure that a learned potential relaxed, and DFT didn't."]}, "run_times": {"this_property": ["r²SCAN single point with band energies, 6 runs (28 atoms, 24 k-points): from 18 s (bands at 36 k-points) to 78 s (bands at 320 k-points) on 16 vCPUs (AMD EPYC), summing to 4.5 min.", "r²SCAN single point with band energies (28 atoms, 24 k-points, bands at 1 k-point): 18 s on 4 vCPUs (AMD EPYC).", "BoltzTraP2, band interpolation and Boltzmann transport (28 atoms, 5 bands, 299 irreducible k-points): 11 s on 4 vCPUs (AMD EPYC).", "Together these used 73 vCPU-minutes."]}}